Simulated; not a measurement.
{"formula": "SrAuGe", "space_group": "P-6m2", "property": "Bader charges", "method": {"name": "r²SCAN, with Bader's analysis of the density", "program": "our DFT code", "known_error": "In our tests on over 100 crystals, our DFT code's and VASP's mean charges of an element differed by 0.01 e in the median, and by about 0.3 e at most, in perchlorates, where our DFT code's match a calculation with all the electrons."}, "notes": ["A Bader charge is not an oxidation state: in a salt it's usually smaller, and in an alloy it also counts how the atoms share the space.", "Our own script averages the atoms' charges, and gives any maximum of the density on a bond between two like atoms of a non-metal or metalloid to those atoms.", "Electrons between the atoms, as in an electride, count as an atom's unless the density has a maximum there.", "The values leave out spin–orbit coupling."], "caution": "The crystal's structure or ground state is in some doubt; see the notes after the results.", "structure": {"cell": {"a": 4.433, "c": 4.458}, "sites": [["Sr", "1a", 0, 0, 0], ["Au", "1d", "1/3", "2/3", 0.5], ["Ge", "1f", "2/3", "1/3", 0.5]], "relaxed_in": "r²SCAN", "starting_structure": "a calculated one, made by putting other elements into a structure from the Materials Project or the Crystallography Open Database and relaxing it with the learned potential PET-OMat"}, "values": {"mean_charges_e": {"Sr": 1.45, "Au": -1.04, "Ge": -0.42}, "mean_basin_volumes_Å3": {"Sr": 19.4, "Au": 30.5, "Ge": 25.9}}, "ground_state": {"method": "r²SCAN", "program": "our DFT code", "energy_above_hull_meV_per_atom": 5, "magnetic_order": "none"}, "notes_on_the_results": {"notes": ["The remaining notes are on the crystal's structure and ground state.", "The crystal lies 5 meV per atom above another structure of this formula, one from our own calculations in space group Imm2."]}, "run_times": {"this_property": ["Our DFT code, r²SCAN single point with Bader charges (3 atoms, 15×15×15 k-mesh): 18 s on 4 vCPUs (AMD EPYC)."]}}